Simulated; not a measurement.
{"film": "amorphous In–Zn oxide (In:Zn = 5:1)", "defect": "an oxygen vacancy", "method": "Plane-wave PAW DFT in VASP 6.6.1, with the potentials In_d, Ga_d_GW, Zn, O and H, at 450 eV, in a periodic amorphous cell of about 72 metal atoms, made self-consistent at the one k-point (¼, ¼, ¼). Each run begins with a rough one in PBEsol, which in a charged cell gives a BRMIX warning, as it starts from neutral atoms. Every run is a single point at a structure that r²SCAN relaxed in our DFT code, in a cell that a learned potential had quenched. A defect's structure is a minimum from a search about one site. It needn't be the lowest there, nor its charge the stable one. The cell has one defect for about 100 O, and a uniform background cancels any charge. Its O are matched to the perfect film's by the least movement, which also names any vacant site, and a distance from the defect is from the nearest of that site and its H. r²SCAN and LAK are meta-GGAs, and HSE06 is a screened hybrid. A shift is a core electron's binding energy, as XPS sees it, less its element's mean in the perfect cell. An initial-state shift has no hole, and is that of the depth of r²SCAN's 1s level, for the metals too. A shift with the hole comes from the cost in total energy of taking an electron from one atom's O 1s, In 3d, Ga 2p or Zn 2p shell and out of the cell, while the valence electrons relax, without spin, and the atoms and the other core electrons are held. That cost less the 1s level's depth is set against its mean over eight O, or two atoms of that metal, drawn at random from the perfect cell, and the difference is added to the initial-state shift. A defect's cell is aligned with the perfect one on the levels of the half of the atoms that lie furthest from the defect. The atoms described are any hydroxyl's O, the nearest metal to any H on metal and, where electrons are trapped, the nearby metal or pair of metals whose spheres gain most s electrons in r²SCAN. Beside an H, those must also match the metals that hold the electrons in our DFT code. If that leaves no O or no metal, the most changed one is added, which is that within 4 Å whose 1s level the defect moves most, up or down. In, Ga and Zn count as bonded to O within 2.65, 2.35 and 2.5 Å, and to H within 2.45, 2.2 and 2.25, and H to O within 1.3.", "film's_making": "The film is modelled by 7 cubic, periodic and stoichiometric cells of 174 atoms, with no surface and no hydrogen of their own. A learned potential cooled each from a melt, at 30 K/ps from 1,900 to 700 K, at no pressure. Most compositions were cooled more slowly, but those like this one then tend to crystallise. 1 more of this film's cells was dropped for beginning to crystallise. r²SCAN relaxed the cells to zero pressure, though a cube keeps a shear stress of about 1 GPa, and aged them: it put a vacancy (neutral, and +2) or a proton at each O, or a hydride beside each metal atom, relaxed, undid that and relaxed again, and kept any form that was over 0.04 eV lower with no O–O or metal–metal bond. A wider search can still find lower ones. A sputtered or ALD film isn't made so, and its structure may differ.", "known_errors": "An initial-state shift can have the wrong sign beside a defect: in our first 450 or so defects, r²SCAN's hole added 0.4 to 1.0 eV at a hydroxyl, and took 0.3 to 1.0 eV from a metal with trapped electrons, 0.2 ± 0.1 from a hydride's metal and 0.1 ± 0.2 from an O beside a vacancy. Beside a charged defect that was alone, with no free carriers, the shifts would be roughly 0.2 eV higher for each positive charge and lower for each negative one, which can be 100% of them, and that isn't added. The few drawn atoms leave the zero of the shifts with a hole unsure by about 0.04 eV, or 8% of a shift of 0.5 eV. In five defects' cells, a cutoff of 600 eV or four k-points moved r²SCAN's shifts by at most 0.01 eV, or 2% of their mean size. Between gases, such shifts were within about 5% of those of PySCF with all electrons, though each metal had only two or three gases. No larger cell was tried, and no second code has repeated a film.", "lab_check": "Against hydroxyls' measured O 1s shifts in eight crystalline hydroxides and oxyhydroxides, r²SCAN's were 14% (0.16 eV) off on average, mostly too small, which passes our bar of 25%. LAK's and HSE06's were 12% off. In amorphous InGaZnO₄, ZnGa₂O₄ and ZnAl₂O₄, seven separations of O 1s from a metal's line, less the same in that metal's own oxide, were 92% (0.23 eV) off in r²SCAN, which misses that bar, though the sources themselves scatter by 0.1 to 0.3 eV. The shifts of metal–metal bonds in GaSe and InSe had the right sign and were 33% too small, but are too few for a test. No shift at a vacancy or a hydride was checked.", "series": "XPS shifts: oxygen vacancies in amorphous In–Zn oxide (In:Zn = 5:1)", "cell": {"name": "cell 5, site 156, from a later search", "atoms_with_no_defect": "In60 Zn12 O102", "side_Å": 13.24, "film's_density_g/cm³": 6.63}, "charge": "+2", "metals_about_the_vacant_site_in_the_perfect_film": "In3Zn", "atoms_within_4_Å_of_the_defect_or_described_below,_by_their_numbers_in_this_cell,_xyz_in_Å": "the vacant site: 0.00 0.00 0.00; O 83: -1.32 0.99 -0.33; In 17: 0.17 1.27 -1.79; In 12: -1.07 1.00 1.79; O 144: 0.39 -0.75 -2.30; O 112: -0.65 -2.37 0.94; O 154: 2.15 1.27 -0.89; Zn 60: 2.63 -0.46 -0.16; In 28: -0.86 -2.17 -1.43; O 153: 0.90 1.82 1.87; O 134: -2.78 -1.59 -0.67; O 95: -0.50 -0.42 3.22; In 10: -3.34 0.44 -0.55; In 52: 1.67 3.07 0.28; O 147: -3.14 0.17 1.64; In 56: -2.62 -1.81 1.56; O 75: 2.67 -2.22 -0.90; O 166: 0.31 3.33 -1.42; O 127: 3.43 -0.14 1.47; In 5: 0.28 -2.34 3.00", "atoms": [{"line": "O 1s of atom 83", "is": "the most changed O within 4 Å", "neighbours_(and_how_many_O_each_metal_has)": "In at 2.10 Å (5 O), In at 2.11 Å (5 O), In at 2.14 Å (5 O)", "from_the_defect_Å": 1.68, "in_the_perfect_film": "In at 2.05 Å (5 O), In at 2.14 Å (6 O), In at 2.20 Å (6 O)", "moved_from_there_Å": 1.64, "initial-state_shift_in_r²SCAN_eV": 0.2, "of_which_the_change_from_the_perfect_film_eV": 0.54, "shift_with_the_hole_eV": {"r²SCAN": 0.2, "LAK": 0.25, "HSE06": 0.22}}, {"line": "Zn 2p of atom 60", "is": "the most changed metal within 4 Å", "neighbours": "O at 1.85, 1.91 and 1.94 Å; nearest metal Zn at 3.28 Å", "from_the_defect_Å": 2.68, "in_the_perfect_film": "O at 1.89, 1.98, 2.03 and 2.15 Å; nearest metal In at 3.19 Å", "moved_from_there_Å": 0.57, "initial-state_shift_in_r²SCAN_eV": 0.62, "of_which_the_change_from_the_perfect_film_eV": 0.61, "shift_with_the_hole_eV": {"r²SCAN": 0.53, "LAK": 0.51, "HSE06": 0.56}}], "other_atoms_within_4_Å": {"columns": "the atom (and its neighbours), its distance from the defect in Å, its initial-state shift in r²SCAN, and the change in that from the perfect film, in eV", "rows": ["In 17 (5 O, was 6 O) 2.20 -0.12 0.13", "In 12 (5 O) 2.31 0.20 0.00", "O 144 (In4) 2.45 0.02 0.24", "O 112 (In4) 2.63 0.36 -0.07", "O 154 (In3Zn) 2.65 0.46 0.46", "In 28 (6 O, was 5 O) 2.73 0.34 -0.01", "O 153 (In4) 2.77 -0.01 0.04", "O 134 (In4) 3.28 0.35 -0.08", "O 95 (In3) 3.28 -0.19 0.04", "In 10 (5 O) 3.42 0.33 0.21", "In 52 (6 O) 3.50 -0.12 -0.04", "O 147 (In4) 3.55 0.47 -0.22", "In 56 (5 O, was 6 O) 3.55 0.42 -0.04", "O 75 (In2Zn2) 3.59 0.53 -0.07", "O 166 (In3Zn) 3.63 -0.03 0.03", "O 127 (In2Zn) 3.74 -0.54 0.12", "In 5 (5 O) 3.81 -0.21 -0.10"]}, "initial-state_shifts_in_r²SCAN_of_the_cell's_101_O": {"mean_change_from_the_perfect_film_of_the_11_within_4_Å_eV": 0.09, "greatest_eV": {"here": 0.83, "at_the_same_sites_in_the_perfect_film": 0.91}, "number_over_+0.8_eV": {"here": 1, "at_the_same_sites_in_the_perfect_film": 1}}, "rough_addition_to_the_shifts_beside_the_defect_if_it_were_alone,_with_no_background_or_free_carriers,_as_a_point_charge_in_the_film's_calculated_static_permittivity_eV": 0.33, "mean_seconds_for_one_hole_on_16_vCPUs,_with_the_last_two_starting_from_r²SCAN's_orbitals": {"the start in PBEsol": 272, "r²SCAN": 400, "LAK": 594, "HSE06": 2596}, "run_times": ["r²SCAN ground state, with core levels and field gradients, in VASP, 2 runs (173 to 174 atoms): 475 to 573 s each on 16 vCPUs (AMD EPYC, Intel Xeon).", "single points with a core hole in r²SCAN, then LAK, then HSE06, in VASP, 2 runs (173 atoms): 2,542 to 5,186 s each on 16 vCPUs (AMD EPYC).", "LAK ground state, with core levels and field gradients, in VASP (173 atoms): 942 s on 16 vCPUs (Intel Xeon).", "HSE06 ground state, with core levels and field gradients, in VASP (173 atoms): 3,149 s on 16 vCPUs (Intel Xeon)."]}